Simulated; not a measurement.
{"material": "A monolayer of CuBiP₂S₆, of CuInP₂S₆'s type", "series": ["A monolayer of CuBiP₂S₆: the biaxial strain changes", "Monolayers of CuInP₂S₆'s type, with X, Bi and S: the element X changes", "Monolayers of CuInP₂S₆'s type, with Cu, X and S: the element X changes", "Monolayers of CuInP₂S₆'s type, with Cu, Bi and X: the element X changes"], "method": "Plane-wave PAW DFT in VASP, with static nuclei and a dipole correction, for a free-standing layer. It's relaxed in r²SCAN+rVV10 at 600 eV and 6×6 k-points, and everything is relaxed again in each of r²SCAN, PBEsol and LDA. The polar form's lattice is relaxed. HSE06 gives single points on the r²SCAN+rVV10 structures, at 450 eV and 3×3 k-points. Levels are generalised Kohn–Sham ones, on the mesh and the lines of symmetry, or for HSE06 on its mesh and at the main method's edges and valleys. Spin–orbit coupling is left out unless it's named, and starts with spin were tried in r²SCAN+rVV10. The layer's type of structure is assumed, and it may never have been made in that form. The polar form is tested by shaking it and relaxing it again without symmetry, in one cell. A reversal is the same in every cell, on the polar form's lattice. Its path is a climbing-image elastic band without symmetry, by way of the lowest of several forms that lie midway between the polarities. Any other of those that lies under that band's top gets a band too, and the lowest top, to within 1%, is the barrier. It's tested for a lower way beside it, by its curvatures or, if it's a midway form, by a shake. HSE06's barrier is only the highest of its energies at the summits and wells of r²SCAN+rVV10's path, and not its own saddle's. Real layers switch by nuclei and moving walls, so the barrier gives no coercive field or Curie temperature. The FFT grids are set by hand, so that compared runs share them, and VASP warns wherever one is under its accurate size.", "definitions": "The cell is hexagonal, with 10 atoms. The polar shift is the height of the mobile ion (Cu or Ag) over the middle of the chalcogens' two planes. The potential's step is the electrostatic potential in the vacuum above less that below, and so is positive where the dipole points up. An electron's vacuum level is that much higher below than above. The polarisation is the dipole per area, which is ε₀ times the step. The barrier is the top of the path over the polar form, with that form's lattice held.", "known_errors": ["Against measurements, r²SCAN+rVV10's mean absolute error, as a share of their mean, is 0.4% for lattice constants (16 values; 8% in changes between like cases, with 15 of 16 the right way; mark met); 21% for polar displacements in the types of NbOI₂ and CuInP₂S₆ (8 values, mostly too low; 33% in changes between like cases, with 5 of 5 the right way; mark missed); 5% for the metals' pairing in NbOI₂'s type (3 values, mostly too high; 16% in changes between like cases, with 3 of 3 the right way; mark met); and it's right on whether one cell is polar, antipolar or centred for 17 of 17 compounds (mark met). The marks are our own, and were set beforehand. Nearly all those measurements are of bulk crystals, and some at room temperature. They don't include the lattices of SnS, SnSe, GeS or GeSe, on which the methods differ far more.", "Polarisations and barriers weren't checked against measurements. In an early sample of these monolayers, r²SCAN+rVV10's barriers differ from the RPA's by 4.6% (4 cases, mostly above, and 8% at worst). A barrier depends steeply on the lattice. Repeats with other shakes and four times the search found no lower form, and moved the relaxed barriers by up to 0.2 meV a cell in SnS, GeSe and In₂Se₃, and 2.5 meV (0.9%) in CuInP₂S₆.", "In an early sample, Quantum ESPRESSO differs from VASP by 0.1% (2 cases, mostly below, and 0.8% at worst) in the polarisation, and 3.0% (2 cases, and 47% at worst) in the barrier. Each such percentage is the sum of the differences' sizes over the sum of the values'. A later case can differ by more than the sample's worst.", "Band edges and gaps weren't checked against measurements. These methods' gaps, HSE06's included, are usually under a free layer's quasiparticle gap.", "That coupling would move an edge on those atoms by tenths of an eV, and usually narrow the gap."], "verdict": {"r²SCAN+rVV10": "The polar form is a local minimum.", "r²SCAN": "The polar form is a local minimum.", "PBEsol": "The polar form is a local minimum.", "LDA": "The polar form is a local minimum.", "methods_agree_on_whether_it_has_a_stable_polar_form": "yes", "lower_forms": "Another form, listed below or met on the path of reversal, lies under it by at least 4 meV a cell in r²SCAN and 36 meV a cell in LDA."}, "form_relaxed_from_a_polar_start": {"r²SCAN+rVV10": {"lattice_A": [6.25], "thickness_A": 3.45, "polar_shift_A": 1.355}, "r²SCAN": {"lattice_A": [6.287], "thickness_A": 3.46, "polar_shift_A": 1.386}, "PBEsol": {"lattice_A": [6.203], "thickness_A": 3.43, "polar_shift_A": 1.349}, "LDA": {"lattice_A": [6.134], "thickness_A": 3.39, "polar_shift_A": 1.35}, "r²SCAN+rVV10_bonds_A": ["Bi: 3 S at 2.77, 3 S at 2.91", "Cu: 3 S at 2.23"], "polarisation_pC_per_m": {"r²SCAN+rVV10": 2.49, "r²SCAN": 2.49, "PBEsol": 2.42, "LDA": 2.37, "HSE06": 2.51}, "potential's_step_V": {"r²SCAN+rVV10": 0.281, "r²SCAN": 0.282, "PBEsol": 0.273, "LDA": 0.267, "HSE06": 0.284}, "gap_eV": {"r²SCAN+rVV10": 2.337, "r²SCAN": 2.348, "PBEsol": 2.042, "LDA": 2.013, "HSE06": 2.93}, "valence_and_conduction_edges_against_the_vacuum_above_eV": {"r²SCAN+rVV10": [-6.059, -3.722], "r²SCAN": [-6.068, -3.72], "PBEsol": [-5.87, -3.829], "LDA": [-6.018, -4.006], "HSE06": [-6.474, -3.544]}, "their_places": {"r²SCAN+rVV10": ["0.53 of the way from Γ to M", "K"], "HSE06": ["0.47 of the way from Γ to M", "K"]}}, "other_forms'_energies_on_that_lattice_meV_per_cell": {"with no polar shift": {"r²SCAN+rVV10": 249.23, "r²SCAN": 301.33, "PBEsol": 207.43, "LDA": 198.11, "HSE06": 229.77}, "with the mobile ion in the middle plane, moved towards the other metal": {"r²SCAN+rVV10": 176.49, "r²SCAN": 209.54, "PBEsol": 143.79, "LDA": 152.95}, "with the mobile ion in the middle plane, moved towards the phosphorus": {"r²SCAN+rVV10": 227.15, "r²SCAN": 268.37, "PBEsol": 193.36, "LDA": 194.8}, "antipolar, with alternate rows of cells reversed": {"r²SCAN+rVV10": 3.2, "r²SCAN": -4.2, "PBEsol": 6.8, "LDA": -35.5}}, "other_forms'_energies_on_their_own_lattices_meV_per_cell": {"with no polar shift": {"r²SCAN+rVV10": 245.87, "r²SCAN": 296.65, "PBEsol": 205.75, "LDA": 197.89}}, "reversal_with_the_lattice_held": {"barrier_meV_per_cell": {"r²SCAN+rVV10": 186.65, "r²SCAN": 213.0, "PBEsol": 162.61, "LDA": 162.97, "HSE06": 199.52}, "methods_agree_that_the_top_is_above_the_polar_form": "yes", "route": {"r²SCAN+rVV10": "By the form with the mobile ion in the middle plane, moved towards the other metal, with a top on each side of that.", "r²SCAN": "By the form with the mobile ion in the middle plane, moved towards the other metal, with a top on each side of that.", "PBEsol": "By the form with the mobile ion in the middle plane, moved towards the other metal, with a top on each side of that.", "LDA": "By the form with the mobile ion in the middle plane, moved towards the other metal, with a top on each side of that."}, "r²SCAN+rVV10_path": {"note": "The second half is the first one's image.", "distance_over_all_atoms_A": [0.0, 0.3, 0.69, 0.99, 1.39, 1.73, 2.01], "energy_meV_per_cell": [0.0, 33.1, 123.9, 170.3, 186.7, 186.4, 176.5], "polar_shift_A": [1.36, 1.11, 0.78, 0.55, 0.33, 0.18, 0.0], "potential's_step_V": [0.28, 0.27, 0.21, 0.14, 0.08, 0.04, 0.0], "bonds_at_the_top_A": ["Bi: 1 S at 2.76, 1 S at 2.83, 1 S at 2.84, 1 S at 2.87, 1 S at 2.88, 1 S at 2.90", "Cu: 1 S at 2.30, 1 S at 2.32, 1 S at 2.37, 1 S at 2.88, 1 S at 3.02, 1 S at 3.31"], "largest_force_left_at_the_top_eV_per_A": 0.013}}, "other_forms_in_larger_cells": {"search": "The learned potential PET-MAD relaxed 96 shaken starts in cells of 1×1, 2×1 and 1×2, on the polar form's lattice. r²SCAN+rVV10 then roughly relaxed its lowest other forms, which can lead back to one that is listed above.", "r²SCAN+rVV10": [{"cell": "2×1", "energy_over_the_polar_form_meV_per_cell": 3.0, "space_group_within_0.1_A": "P2_1", "size_of_its_step_V": 0.0, "thickness_A": 3.88}, {"cell": "2×1", "energy_over_the_polar_form_meV_per_cell": 38.0, "space_group_within_0.1_A": "P2_1", "size_of_its_step_V": 0.0, "thickness_A": 4.28}]}, "r²SCAN+rVV10_structure_relaxed_from_a_polar_start": {"cell_A": [[5.4127, -3.125, 0.0], [5.4127, 3.125, 0.0], [0.0, 0.0, 18.0]], "fractional_positions": {"Cu": "0.3333 0.3333 0.5753", "Bi": "0.6667 0.6667 0.4846", "P": "0.0000 0.0000 0.5601; 0.0000 0.0000 0.4348", "S": "0.9906 0.3164 0.5958; 0.6709 0.2874 0.4042; 0.6931 0.9906 0.5958; 0.0417 0.6709 0.4042; 0.3164 0.6931 0.5958; 0.2874 0.0417 0.4042"}}, "run_times": ["r²SCAN+rVV10 relaxation in VASP, 6 runs (10 atoms): 410 to 1,642 s each on 16 vCPUs (AMD EPYC, Intel Xeon).", "r²SCAN+rVV10 single point and bands in VASP (10 atoms): 493 s on 32 vCPUs (AMD EPYC).", "r²SCAN+rVV10 relaxation in VASP, 8 runs (10 to 20 atoms): 399 to 2,101 s each on 32 vCPUs (AMD EPYC, Intel Xeon).", "r²SCAN+rVV10 elastic band in VASP, 5 runs (10 atoms): 1,816 to 3,614 s each on 32 vCPUs (AMD EPYC).", "r²SCAN relaxation in VASP, 5 runs (10 atoms): 416 to 1,840 s each on 16 vCPUs (AMD EPYC).", "r²SCAN single point and bands in VASP (10 atoms): 364 s on 32 vCPUs (Intel Xeon).", "r²SCAN relaxation in VASP, 5 runs (10 to 20 atoms): 294 to 2,871 s each on 32 vCPUs (AMD EPYC, Intel Xeon).", "r²SCAN elastic band in VASP, 5 runs (10 atoms): 1,844 to 3,713 s each on 32 vCPUs (AMD EPYC).", "PBEsol relaxation in VASP, 3 runs (10 atoms): 338 to 917 s each on 8 vCPUs (AMD EPYC, Intel Xeon).", "PBEsol single point and bands in VASP (10 atoms): 451 s on 16 vCPUs (AMD EPYC).", "PBEsol single point and bands with spin–orbit coupling in VASP (10 atoms): 1,094 s on 32 vCPUs (AMD EPYC).", "PBEsol relaxation in VASP, 4 runs (10 atoms): 742 to 992 s each on 16 vCPUs (AMD EPYC).", "PBEsol elastic band in VASP, 3 runs (10 atoms): 1,894 to 2,502 s each on 32 vCPUs (AMD EPYC, Intel Xeon).", "PBEsol relaxation in VASP, 2 runs (20 atoms): 142 to 1,479 s each on 32 vCPUs (AMD EPYC, Intel Xeon).", "LDA relaxation in VASP, 3 runs (10 atoms): 337 to 914 s each on 8 vCPUs (AMD EPYC, Intel Xeon).", "LDA single point and bands in VASP (10 atoms): 180 s on 16 vCPUs (AMD EPYC).", "LDA relaxation in VASP, 4 runs (10 atoms): 804 to 1,092 s each on 16 vCPUs (AMD EPYC).", "LDA elastic band in VASP, 3 runs (10 atoms): 1,733 to 1,878 s each on 32 vCPUs (AMD EPYC, Intel Xeon).", "LDA relaxation in VASP, 4 runs (20 atoms): 133 to 1,861 s each on 32 vCPUs (AMD EPYC, Intel Xeon).", "HSE06 single point in VASP, 4 runs (10 atoms): 355 to 579 s each on 32 vCPUs (AMD EPYC, Intel Xeon).", "r²SCAN+rVV10 single points with spin in VASP (10 atoms): 463 s on 32 vCPUs (AMD EPYC).", "r²SCAN+rVV10 single points with spin in VASP (10 atoms): 487 s on 16 vCPUs (AMD EPYC).", "a search for other forms with the learned potential PET-MAD (20 atoms): 247 s on 16 vCPUs (AMD EPYC).", "r²SCAN+rVV10 single points in VASP (20 atoms): 307 s on 32 vCPUs (AMD EPYC)."]}